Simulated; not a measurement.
{"formula": "BaPtP2", "space_group": "P2/m", "property": "optical response and colour of a metal", "method": {"name": "r²SCAN", "program": "dft", "known_error": "In our tests on 21 metals, its reflectance near 633 nm missed the measured one by 4 percentage points in the median, but by 19 to 28 in copper, TiN and AuAl₂, and in an earlier test by 38 in VN."}, "notes": ["The spectrum is that of independent particles, without local fields or spin–orbit coupling. The free electrons' damping isn't calculated, but taken as 0.1 eV. The transitions between bands are smeared by 0.1 eV, and their lifetimes, which would smooth peaks and dips, are left out.", "A reflectance is a flat surface's at normal incidence, and the colour is that of its mirror reflection in daylight. They and ε are means over polarisations. The film is free-standing and has that mean ε, and the sunlight is AM1.5G. The sphere is far smaller than the wavelength, and a value for a range is a mean over photon energy.", "The lowest plasmon is taken as the first energy at which ε₁ rises through zero with an ε₂ under 2, or under 5 if that zero is sharp. The strongest peak of energy loss can lie far higher. Over 8 eV ε₁ often grazes zero, so the plasmon can be many eV wide, and another zero could have counted. Its energy hasn't been tested against measurement."], "values": {"unscreened_plasma_energy_of_free_electrons_eV": 1.81, "least_unscreened_plasma_energy_over_polarisations_eV": 1.17, "polarisation_of_plasmon_and_onset": "in the direction in which the crystal conducts best", "lowest_plasmon_eV": 12.7, "interband_onset_eV": null, "reflectance_percent": {"450 nm": 39, "550 nm": 38, "633 nm": 45, "650 nm": 46}, "permittivity_at_633_nm": {"ε1": 6.3, "ε2": 18}, "interband_ε2": {"0.5 eV": 3.6, "0.75 eV": 3.3, "1 eV": 2.9, "1.25 eV": 4.5, "1.5 eV": 10, "2 eV": 16, "3 eV": 9.0, "5 eV": 7.9}, "colour_CIELAB": {"L*": 69, "a*": 5, "b*": 2, "C*": 5}, "sunlight_absorbed_by_an_opaque_piece_percent": 61, "daylight_through_a_10_nm_film_percent": 35, "width_of_hyperbolic_range_eV": 0.0, "absorption_of_a_small_sphere_in_water_um2_per_um3": {"400 to 700 nm": 12, "700 to 1350 nm": 2.2}, "mean_interband_ε2_from_800_to_2500_nm": 4.5}, "structure": {"cell": {"a": 4.583, "b": 3.919, "c": 5.282, "beta": 98.8}, "sites": [["Ba", "1a", 0, 0, 0], ["Pt", "1g", 0.5, 0, 0.5], ["P", "2n", 0.2359, 0.5, 0.5998]], "relaxed_in": "r²SCAN", "starting_structure": "a calculated one from the Alexandria database"}, "ground_state": {"method": "r²SCAN", "program": "dft", "energy_above_hull_meV_per_atom": 47, "magnetic_order": "none"}, "notes_on_the_results": {"notes": ["The free electrons' plasma energy is 1.81 eV (2.2 perpendicular to the bc plane, 1.9 along b and 1.2 along c). The plasmon is given for light polarised in the direction in which the crystal conducts best. That polarisation's ε₁ first rises through zero at 0.52 eV, but with an ε₂ of 11 that is too damped to count as a plasmon. The lowest zero that is sharp, or has little loss, is the plasmon at 12.70 eV.", "Up to 8 eV, the mean ε₂ of the transitions between bands has a local peak of 20 at 1.8 eV. For light polarised in the direction in which the crystal conducts best, the ε₂ of the transitions between bands is already over 1 at 0.3 eV, the lowest energy that is looked at, so no onset is given. A clear window, in which it stays under 1 just above the plasmon, is looked for only where the plasmon lies under 5 eV.", "At 633 nm, by axis, ε is 3.9 + 28i along b, 6.2 + 19i perpendicular to the bc plane and 8.9 + 6.1i along c. Depending on the polarisation, the reflectance runs from 29 to 57%, a contrast of 28 points.", "The absorption of a small sphere of it in water has no strong, clear peak between 0.5 and 5 eV, but rises to 44 μm² per μm³ by 5 eV. The sphere's plasmon needs ε₁ near −3.5 and a small ε₂.", "From 5.87 eV to 7.79 eV, ε₁ is negative for one polarisation and positive for another, and that is the widest of several such stretches. But to count as hyperbolic it has to be larger in size than ε₂ in both, and no such range is 0.05 eV wide. Within that stretch it comes nearest at 7.09 eV, where ε is −2.1 + 7.0i along b and 2.5 + 8.2i perpendicular to the ab plane."]}, "run_times": {"this_property": ["r²SCAN single point with independent-particle optics (4 atoms, 630 k-points, 315-point k-mesh for the optics, 57 bands, k·p interpolation between the k-points): 44 s on 4 vCPUs (AMD EPYC)."]}}